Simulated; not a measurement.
{"formula": "YSc2Cu", "space_group": "Pnma", "property": "a calculation that gave no result", "of": {"calculation": "magnetocrystalline anisotropy", "settings": {"functional": "r2SCAN", "self-consistent": false}}, "method": {"name": "magnetocrystalline anisotropy, for the crystal as relaxed in r²SCAN", "program": "dft"}, "notes": ["The remaining notes are on the crystal's structure and ground state.", "r²SCAN can give a metal moments that are too large, or that the real one lacks, and can choose the wrong order."], "structure": {"cell": {"a": 6.544, "b": 9.554, "c": 5.971}, "sites": [["Y", "4c", 0.0204, 0.25, 0.13], ["Sc", "8d", 0.1806, 0.0568, 0.6804], ["Cu", "4c", 0.404, 0.25, 0.9145]], "relaxed_in": "r²SCAN", "starting_structure": "a calculated one from the Alexandria database"}, "ground_state": {"method": "r²SCAN", "program": "dft", "energy_above_hull_meV_per_atom": 48, "magnetic_order": "antiferromagnetic"}, "notes_on_the_results": {"notes": ["The anisotropy is not settled, since the spins' response to spin–orbit coupling could not be solved."]}, "run_times": {"this_calculation": ["r²SCAN single point with force-theorem magnetic anisotropy, stopped by an error (16 atoms, 96 k-points, spin-polarised): 72 s on 16 vCPUs (AMD EPYC)."]}}